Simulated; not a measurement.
{"formula": "MnPdAs", "space_group": "P-62m", "property": "optical response and colour of a metal", "method": {"name": "r²SCAN", "program": "dft", "known_error": "In our tests on 21 metals, its reflectance near 633 nm missed the measured one by 4 percentage points in the median, but by 19 to 28 in copper, TiN and AuAl₂, and in an earlier test by 38 in VN."}, "notes": ["The spectrum is that of independent particles, without local fields or spin–orbit coupling. The free electrons' damping isn't calculated, but taken as 0.1 eV. The transitions between bands are smeared by 0.1 eV, and their lifetimes, which would smooth peaks and dips, are left out.", "A reflectance is a flat surface's at normal incidence, and the colour is that of its mirror reflection in daylight. They and ε are means over polarisations. The film is free-standing and has that mean ε, and the sunlight is AM1.5G. The sphere is far smaller than the wavelength, and a value for a range is a mean over photon energy. The dip is the lowest clear local minimum from 390 to 750 nm, and its place is only rough.", "These are the figures of the magnetic order that is given, and can change much with that order. The plasma energy and colour can be far off if the moments are false.", "The lowest plasmon is taken as the first energy at which ε₁ rises through zero with an ε₂ under 2, or under 5 if that zero is sharp. The strongest peak of energy loss can lie far higher. Over 8 eV ε₁ often grazes zero, so the plasmon can be many eV wide, and another zero could have counted. Its energy hasn't been tested against measurement.", "The remaining notes are on the crystal's structure and ground state.", "A non-collinear magnetic order, of which none was calculated, may be lower.", "r²SCAN can give a metal moments that are too large, or that the real one lacks, and can choose the wrong order.", "r²SCAN's large moments on Mn made several metals' volumes over 5% too large in our tests."], "caution": "The crystal's structure or ground state is in some doubt; see the notes after the results.", "structure": {"cell": {"a": 6.66, "c": 3.781}, "sites": [["Mn", "3f", 0.4046, 0, 0], ["Pd", "3g", 0.7376, 0, 0.5], ["As", "1a", 0, 0, 0], ["As", "2d", "1/3", "2/3", 0.5]], "relaxed_in": "r²SCAN", "starting_structure": "a calculated one from the Materials Project"}, "values": {"unscreened_plasma_energy_of_free_electrons_eV": 3.42, "least_unscreened_plasma_energy_over_polarisations_eV": 3.03, "polarisation_of_plasmon_and_onset": "along c", "lowest_plasmon_eV": 16.3, "interband_onset_eV": null, "reflectance_percent": {"450 nm": 42, "550 nm": 45, "633 nm": 51, "650 nm": 51}, "permittivity_at_633_nm": {"ε1": 0.03, "ε2": 17}, "dip_in_reflectance": {"wavelength_nm": 480, "reflectance_percent": 41}, "interband_ε2": {"0.5 eV": 34, "0.75 eV": 35, "1 eV": 27, "1.25 eV": 24, "1.5 eV": 22, "2 eV": 16, "3 eV": 14, "5 eV": 7.0}, "colour_CIELAB": {"L*": 74, "a*": 4, "b*": 5, "C*": 6}, "sunlight_absorbed_by_an_opaque_piece_percent": 47, "daylight_through_a_10_nm_film_percent": 32, "width_of_hyperbolic_range_eV": 0.0, "absorption_of_a_small_sphere_in_water_um2_per_um3": {"400 to 700 nm": 16, "700 to 1350 nm": 6.0}, "mean_interband_ε2_from_800_to_2500_nm": 28}, "ground_state": {"method": "r²SCAN", "program": "dft", "energy_above_hull_meV_per_atom": 30, "magnetic_order": "ferromagnetic", "kind_of_order_is_decided_in_this_method": false}, "notes_on_the_results": {"notes": ["The free electrons' plasma energy is 3.42 eV (3.0 across c and 4.1 along c). The plasmon is given for light polarised along c, where the crystal conducts best. That polarisation's ε₁ first rises through zero at 1.69 eV, but with an ε₂ of 14 that is too damped to count as a plasmon. The lowest zero that is sharp, or has little loss, is the plasmon at 16.30 eV.", "For light polarised along c, the ε₂ of the transitions between bands is already over 1 at 0.3 eV, the lowest energy that is looked at, so no onset is given. A clear window, in which it stays under 1 just above the plasmon, is looked for only where the plasmon lies under 5 eV.", "At 633 nm, by axis, ε is 0.19 + 18i across c and −0.28 + 15i along c. Depending on the polarisation, it reflects 52% across c and 49% along c, a contrast of 3 points.", "The absorption of a small sphere of it in water has no strong, clear peak between 0.5 and 5 eV, but rises to 57 μm² per μm³ by 5 eV. The sphere's plasmon needs ε₁ near −3.5 and a small ε₂.", "From 0.65 eV to 1.68 eV, ε₁ is negative for one polarisation and positive for another, and that is the widest of several such stretches. But to count as hyperbolic it has to be larger in size than ε₂ in both, and no such range is 0.05 eV wide. Within that stretch it comes nearest at 1.28 eV, where ε is 8.1 + 25i across c and −8.5 + 21i along c.", "The remaining notes are on the crystal's structure and ground state.", "The magnetic order is undecided, since the lowest states are too close to rank with confidence."]}, "run_times": {"this_property": ["r²SCAN single point with independent-particle optics (9 atoms, 1,024 k-points, 74 empty bands, spin-polarised): 22 min on 16 vCPUs (AMD EPYC)."]}}